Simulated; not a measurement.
{"material": "amorphous C₄₄H₃₄Si₂₂ at 2.087 g/cm³", "family": "covalent amorphous films", "design": {"base": "C", "second": "H", "second_percent": 34, "third": "Si", "third_percent": 22, "fourth": null, "fourth_percent": 0, "packing": 88}, "nominal_atomic_percent": {"C": 44.0, "H": 34.0, "Si": 22.0}, "method": "One cell of this glass, which learned potentials quenched from the melt and DFT then relaxed. One cell's values scatter about the glass's. Springs hindered gas molecules from forming while it was hot, and where there is Si they also hinder any O from bonding to C or H. The density is an input. So fast a quench leaves far more dangling bonds than a real film has, and the composition may really crystallise or unmix. VASP then calculated the cells in r²SCAN+rVV10 at one k-point, without spin. A cell counts as relaxed if no force is over 0.15 eV/Å. A learned potential proposes how the ions follow a strain or a field, and directions in which it slides are pinned. That can leave one cell's modulus a fifth too high. The moduli are Voigt's averages, an upper bound. Neighbours are counted within 0.4 Å of the sum of their covalent radii but not across four-membered rings, and their means are over the atoms other than hydrogen. The mean bond length averages each kind of bond's median, and leaves out bonds to hydrogen. The formation energy is from the elements' crystals and molecules, whose runs had their own cutoff and k-meshes, with no correction. The electrons' responses are plain r²SCAN's. The spectrum is of independent electrons on a finer mesh, with the empty bands raised by HSE06's shift. The index is at 633 nm, from ε∞ in a finite field, with that spectrum's dispersion. A defect's absorption can pull a cell's index below √ε∞.", "check_against_measurements": {"summary": "Against measurements on deposited films, at their measured densities, this method's mean error, and its root-mean-square error in a change, were: Young's modulus 15% high and 31% (9 cases, and 4 with no value); index 31% high and 76% (10 cases, and 7 with no value); dielectric constant κ 4% low and 23% (13 cases, and 1 with no value). Over amorphous materials of all sorts, they were 1% high and 2% for 50 bond lengths, and 1% high and 13% for 53 coordination numbers. The index did no better than predicting no change. No formation energy or thermal conductivity was compared.", "properties": {"Young's modulus": {"bar": "missed, with an error in a change of 31%, against a bar of 22% and 143% for predicting no change", "least_change_taken_as_resolved": "37%"}, "dielectric constant κ": {"bar": "missed, with an error in a change of 23%, against a bar of 15% and 40% for predicting no change", "least_change_taken_as_resolved": "27%"}, "mean bond length": {"bar": "missed, with an error in a change of 2.7% among films, against a bar of 2% and 22% for predicting no change", "least_change_taken_as_resolved": "4%"}, "mean coordination number": {"bar": "missed, with an error in a change of 13% (15% among films), against a bar of 10% and 69% for predicting no change", "least_change_taken_as_resolved": "17%"}}, "failed": {"refractive index": "an error in a change of 76%, against a bar of 3.5% and 18% for predicting no change"}}, "atoms_in_the_cell": {"C": 57, "H": 44, "Si": 28}, "density_g_per_cm3": 2.087, "youngs_modulus_gpa": 136.236, "mean_coordination": 3.859, "mean_bond_length_angstrom": 1.811, "formation_energy_ev_per_atom": 0.123, "pressure_gpa": 0.86, "bulk_modulus_gpa": 85.105, "shear_modulus_gpa": 55.237, "failures": [], "structure_from_the_learned_potential": {"cubic_cell_side_angstrom": 10.643, "positions_angstrom": {"C": [[8.049, 7.705, 2.101], [2.244, 10.114, 2.049], [6.461, 4.749, 8.244], [0.256, 7.107, 10.441], [9.922, 2.111, 3.968], [0.405, 9.292, 3.824], [5.579, 4.864, 3.958], [4.092, 10.628, 7.152], [0.517, 1.624, 8.008], [6.839, 0.683, 8.125], [6.659, 2.953, 1.631], [1.105, 10.5, 3.114], [6.89, 9.973, 0.039], [1.191, 8.912, 5.09], [8.492, 6.062, 6.14], [6.165, 6.282, 3.937], [9.142, 2.972, 6.909], [8.376, 8.22, 9.821], [3.121, 0.453, 4.861], [1.345, 4.239, 9.883], [5.987, 1.174, 9.286], [1.629, 3.394, 5.814], [2.654, 8.5, 4.874], [8.338, 10.553, 2.729], [0.039, 0.485, 7.178], [6.15, 5.778, 0.799], [1.838, 5.566, 7.014], [1.708, 0.745, 4.259], [1.078, 3.972, 3.099], [0.918, 4.741, 6.119], [6.902, 10.212, 5.303], [10.19, 1.884, 0.992], [8.437, 4.777, 3.313], [3.146, 6.305, 9.463], [6.935, 8.711, 8.012], [10.243, 8.506, 7.643], [6.11, 0.633, 10.522], [9.079, 4.084, 0.248], [9.605, 5.474, 8.401], [3.549, 3.251, 8.009], [9.924, 2.553, 8.227], [3.806, 2.27, 0.199], [5.753, 2.078, 5.491], [9.621, 3.112, 1.212], [2.178, 4.189, 2.076], [7.699, 10.034, 8.334], [2.37, 5.67, 1.696], [2.908, 0.617, 6.416], [8.095, 9.749, 9.774], [8.686, 7.746, 3.541], [8.443, 10.436, 5.596], [7.649, 7.632, 8.795], [5.363, 8.619, 2.006], [6.196, 3.99, 9.332], [5.155, 0.761, 2.831], [3.629, 9.652, 4.529], [7.067, 2.227, 4.632]], "H": [[1.396, 6.535, 7.258], [0.794, 1.262, 9.013], [4.067, 0.206, 8.221], [4.675, 4.797, 3.347], [2.719, 7.71, 4.112], [10.199, 1.424, 0.005], [3.101, 3.84, 2.54], [0.663, 8.674, 7.481], [8.122, 3.166, 7.264], [8.348, 5.293, 2.345], [7.504, 2.246, 1.562], [6.868, 8.453, 6.957], [2.737, 5.818, 6.43], [5.89, 8.776, 8.358], [0.685, 8.113, 5.627], [3.127, 7.2, 8.84], [1.884, 6.3, 2.449], [2.3, 0.289, 1.327], [2.606, 3.738, 5.431], [4.098, 6.257, 9.984], [3.48, 1.278, 10.481], [4.032, 9.535, 7.103], [5.792, 4.665, 7.382], [2.989, 8.031, 5.804], [1.199, 4.813, 3.78], [5.58, 6.981, 4.543], [4.106, 3.557, 7.113], [3.668, 2.916, 3.886], [3.427, 5.941, 1.695], [9.226, 1.914, 8.785], [0.86, 5.313, 5.189], [9.337, 5.086, 0.629], [1.903, 9.248, 1.469], [6.194, 6.415, 10.553], [5.528, 2.984, 6.049], [6.175, 9.222, 10.331], [7.525, 1.512, 7.93], [9.125, 6.965, 6.295], [5.062, 8.6, 0.948], [5.144, 5.341, 0.786], [8.955, 10.322, 10.13], [4.55, 9.468, 5.079], [5.262, 4.614, 4.972], [6.668, 9.153, 5.163]], "Si": [[1.061, 2.483, 4.302], [8.79, 1.795, 5.391], [10.078, 7.223, 8.856], [9.757, 4.749, 6.686], [4.372, 1.679, 4.243], [7.87, 5.948, 7.943], [7.988, 6.233, 4.395], [2.177, 2.234, 7.169], [7.104, 4.192, 0.325], [10.065, 0.851, 2.569], [9.856, 3.671, 2.953], [2.159, 3.183, 0.5], [7.226, 9.372, 1.751], [9.456, 7.671, 0.712], [10.464, 7.77, 2.87], [4.811, 2.704, 9.275], [5.835, 0.53, 6.55], [6.879, 0.611, 3.706], [6.28, 6.983, 2.216], [6.922, 3.646, 3.394], [1.683, 6.047, 10.642], [1.233, 10.562, 5.981], [4.098, 9.816, 2.749], [9.251, 9.985, 7.246], [10.179, 4.063, 9.38], [2.56, 4.779, 8.547], [5.324, 1.682, 1.242], [9.116, 9.498, 4.11]]}}, "structure_relaxed_by_dft": {"cubic_cell_side_angstrom": 10.643, "positions_angstrom": {"C": [[8.089, 7.719, 2.096], [2.236, 10.13, 2.026], [6.452, 4.763, 8.218], [0.285, 7.113, 10.41], [9.906, 2.108, 3.965], [0.374, 9.296, 3.763], [5.54, 4.86, 3.931], [4.056, 10.593, 7.161], [0.51, 1.613, 8.008], [6.843, 0.647, 8.112], [6.645, 2.953, 1.614], [1.079, 10.497, 3.082], [6.912, 9.956, 0.029], [1.16, 8.865, 5.024], [8.486, 6.044, 6.13], [6.141, 6.279, 3.931], [9.14, 2.964, 6.908], [8.41, 8.203, 9.809], [3.114, 0.427, 4.84], [1.346, 4.263, 9.86], [6.001, 1.141, 9.262], [1.621, 3.393, 5.789], [2.628, 8.46, 4.804], [8.321, 10.55, 2.742], [0.025, 0.457, 7.199], [6.153, 5.782, 0.787], [1.862, 5.568, 6.993], [1.674, 0.724, 4.254], [1.075, 3.966, 3.081], [0.93, 4.747, 6.102], [6.856, 10.187, 5.283], [10.02, 1.836, 0.987], [8.413, 4.766, 3.319], [3.202, 6.272, 9.444], [6.934, 8.68, 8.005], [10.217, 8.487, 7.593], [6.111, 0.606, 10.505], [9.06, 4.087, 0.244], [9.622, 5.472, 8.397], [3.556, 3.22, 7.982], [9.914, 2.543, 8.231], [3.851, 2.304, 0.173], [5.737, 2.069, 5.499], [9.579, 3.106, 1.222], [2.182, 4.18, 2.067], [7.69, 10.006, 8.332], [2.364, 5.668, 1.685], [2.886, 0.576, 6.399], [8.116, 9.731, 9.772], [8.667, 7.741, 3.568], [8.401, 10.424, 5.599], [7.676, 7.613, 8.777], [5.4, 8.635, 2.012], [6.198, 3.994, 9.308], [5.14, 0.765, 2.821], [3.606, 9.622, 4.511], [7.052, 2.223, 4.628]], "H": [[1.421, 6.531, 7.28], [0.825, 1.284, 9.033], [4.026, 0.199, 8.23], [4.644, 4.793, 3.304], [2.695, 7.695, 4.009], [10.008, 1.392, 10.634], [3.112, 3.843, 2.543], [0.603, 8.562, 7.256], [8.107, 3.172, 7.237], [8.318, 5.287, 2.35], [7.497, 2.246, 1.566], [6.891, 8.437, 6.941], [2.761, 5.836, 6.406], [5.884, 8.715, 8.35], [0.643, 8.047, 5.532], [3.218, 7.162, 8.807], [1.831, 6.293, 2.424], [2.3, 0.317, 1.307], [2.61, 3.7, 5.394], [4.138, 6.219, 9.997], [3.486, 1.325, 10.438], [4.002, 9.494, 7.136], [5.764, 4.706, 7.362], [2.952, 7.953, 5.723], [1.216, 4.802, 3.773], [5.545, 6.991, 4.521], [4.082, 3.544, 7.071], [3.639, 2.907, 3.879], [3.419, 5.964, 1.728], [9.212, 1.899, 8.787], [0.856, 5.328, 5.168], [9.322, 5.099, 0.62], [1.908, 9.267, 1.427], [6.162, 6.423, 10.538], [5.517, 2.976, 6.064], [6.205, 9.191, 10.326], [7.519, 1.482, 7.884], [9.101, 6.961, 6.292], [5.1, 8.64, 0.951], [5.147, 5.33, 0.8], [8.986, 10.32, 10.094], [4.521, 9.435, 5.077], [5.208, 4.592, 4.942], [6.617, 9.127, 5.142]], "Si": [[1.043, 2.466, 4.284], [8.772, 1.779, 5.388], [10.06, 7.241, 8.833], [9.768, 4.748, 6.677], [4.354, 1.673, 4.244], [7.88, 5.925, 7.933], [7.963, 6.227, 4.394], [2.161, 2.21, 7.138], [7.108, 4.193, 0.307], [10.032, 0.845, 2.556], [9.848, 3.674, 2.955], [2.194, 3.191, 0.467], [7.257, 9.384, 1.749], [9.5, 7.596, 0.711], [10.463, 7.697, 2.892], [4.843, 2.691, 9.236], [5.805, 0.499, 6.543], [6.851, 0.602, 3.7], [6.295, 6.982, 2.21], [6.894, 3.636, 3.377], [1.716, 6.038, 10.607], [1.209, 10.521, 5.947], [4.093, 9.818, 2.741], [9.221, 9.979, 7.226], [10.173, 4.052, 9.387], [2.584, 4.757, 8.519], [5.329, 1.679, 1.23], [9.093, 9.506, 4.121]]}}, "run_times": ["melt and quenches on learned NEPs in LAMMPS, and an anneal on PET-MAD-S 1.6, 6 runs (129 to 130 atoms): 8,143 to 8,435 s each on 4 vCPUs (AMD EPYC).", "r²SCAN+rVV10 relaxation in VASP, 6 runs (129 to 130 atoms): 308 to 1,009 s each on 16 vCPUs (AMD EPYC, Intel Xeon).", "r²SCAN response to a field in VASP, with no result, 3 runs: 56 to 106 s each on 16 vCPUs (AMD EPYC, Intel Xeon).", "r²SCAN+rVV10 elastic constants in VASP, 6 runs (129 to 130 atoms): 1,035 to 1,290 s each on 16 vCPUs (AMD EPYC).", "HSE06 levels in VASP, 4 runs (129 to 130 atoms): 98 to 900 s each on 16 vCPUs (AMD EPYC).", "r²SCAN optical spectrum in VASP, 4 runs (129 to 130 atoms): 456 to 1,148 s each on 16 vCPUs (AMD EPYC, Intel Xeon).", "r²SCAN response to a field in VASP (129 atoms): 1,189 s on 16 vCPUs (AMD EPYC).", "r²SCAN+rVV10 force constants in VASP (129 atoms): 885 s on 16 vCPUs (AMD EPYC)."]}